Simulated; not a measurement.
{"formula": "InAs", "space_group": "F-43m", "property": "sound speeds, the Debye temperature, and rough estimates of the thermal conductivity", "method": {"name": "Christoffel's equation for sound, starting from the crystal as relaxed in LAK", "program": "VASP 6.6.1", "run_in": "LAK", "by_quantity": ["Debye temperature, longitudinal speed of sound, transverse speed of sound: LAK, from the elastic constants"], "in_general": "The elastic constants, from strained cells in the ground state's own method, give the speeds and the Debye temperature. Cahill's model gives the conductivity of a glass, and Slack's formula a rough one for the crystal, with no scattering calculated and the anharmonicity guessed from Poisson's ratio. In our test on 51 measured crystals, with r²SCAN's elastic constants, Slack's was typically off by a factor of 2.6, either way. The ground state's own program gives the stresses. Our own scripts fit the elastic constants to them, and apply the published formulas."}, "values": {"longitudinal_sound_speed_of_a_polycrystal_in_km/s": 4.16, "shear_sound_speed_of_a_polycrystal_in_km/s": 2.35, "Debye_mean_of_the_sound_speeds_in_km/s": 2.6, "highest_sound_speed_in_any_direction_in_km/s": 4.41, "lowest_sound_speed_in_any_direction_in_km/s": 1.95, "acoustic_impedance_of_a_polycrystal_in_MRayl": 21.8, "Debye_temperature_from_the_elastic_constants_in_K": 249, "least_lattice_thermal_conductivity_at_300_K_by_Cahill's_model_in_W/(m_K)": 0.49, "lattice_thermal_conductivity_at_300_K_by_Slack's_formula_in_W/(m_K)": 12.2}, "structure": {"cell": {"a": 6.217}, "sites": [["In", "4a", 0, 0, 0], ["As", "4c", 0.25, 0.25, 0.25]], "relaxed_in": "LAK", "starting_structure": "a measured one from the Crystallography Open Database"}, "notes_on_the_results": {"notes": ["Sound, from the elastic constants by VASP's LAK: in a polycrystal 4.16 km/s lengthwise and 2.35 in shear, from a bulk modulus of 52.1 GPa, a shear modulus of 29.0 GPa and a density of 5.24 g/cm³. Its acoustic impedance is 21.8 MRayl.", "The three waves' speeds in km/s are 3.87, 2.67 and 2.67 along a. Over all directions they range from 1.95 to 4.41.", "Debye temperature: 249 K, from a mean speed of 2.60 km/s, which is over the single crystal's directions and weights the slowest waves most.", "Cahill's model gives 0.49 W/(m K) at 300 K for the conductivity that its lattice would have as a glass, which is roughly the least that it could have.", "Slack's formula gives 12 W/(m K) at 300 K, for 2 atoms in the primitive cell and a Grüneisen parameter of 1.57, which is only guessed from Poisson's ratio, 0.26. No scattering of phonons was calculated."]}, "run_times": {"this_calculation": ["The learned potential PET-OMat, finite-difference Hessian to precondition DFT's relaxation, 2 runs (2 atoms): 7 to 8 s each on 4 vCPUs (AMD EPYC).", "VASP, LAK relaxation in a fixed cell for the elastic constants, 2 runs (2 atoms, 19×19×19 k-mesh): 9.5 min (2 steps) and 12 min (3 steps) on 16 vCPUs (Intel Xeon).", "Together these used 5.9 vCPU-hours."]}}